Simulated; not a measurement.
{"formula": "ZnSb4(NH3)6S7", "space_group": "P-1", "property": "Bader charges", "method": {"name": "r²SCAN+rVV10, with Bader's analysis of the density", "program": "our DFT code", "known_error": "In our tests on over 100 crystals, our DFT code's and VASP's mean charges of an element differed by 0.01 e in the median, and by about 0.3 e at most, in perchlorates, where our DFT code's match a calculation with all the electrons."}, "notes": ["Sites are numbered by element in the order of the structure's list, and are given only where an element's atoms differ by 0.05 e or more.", "A Bader charge is not an oxidation state: in a salt it's usually smaller, and in an alloy it also counts how the atoms share the space.", "Our own script averages the atoms' charges, and gives any maximum of the density on a bond between two like atoms of a non-metal or metalloid to those atoms.", "The values leave out spin–orbit coupling.", "The remaining notes are on the crystal's structure and ground state.", "The gap in r²SCAN+rVV10 is typically 20 to 30% too narrow, by our tests."], "structure": {"cell": {"a": 7.16, "b": 11.677, "c": 12.421, "alpha": 104.56, "beta": 89.63, "gamma": 99.84}, "sites": [["Zn", "2i", 0.17, 0.2453, 0.3397], ["Sb", "2i", 0.1864, 0.216, 0.815], ["Sb", "2i", 0.2626, 0.5238, 1.0025], ["Sb", "2i", 0.2839, 0.7016, 0.2865], ["Sb", "2i", 0.3772, 0.8851, 0.0635], ["N", "2i", -0.0069, 0.3736, 0.3124], ["N", "2i", 0.0883, 0.8644, 0.6249], ["N", "2i", 0.1366, 0.1481, 0.1628], ["N", "2i", 0.2091, 0.3485, 0.5111], ["N", "2i", 0.3493, 0.1233, 0.372], ["N", "2i", 0.4279, 0.3593, 0.3076], ["H", "2i", 0.0664, 0.1923, 0.1198], ["H", "2i", 0.0503, 0.6293, 0.7664], ["H", "2i", 0.0676, 0.9341, 0.5937], ["H", "2i", 0.0658, 0.4585, 0.3456], ["H", "2i", 0.122, 0.3109, 0.5629], ["H", "2i", 0.1245, 0.6353, 0.6418], ["H", "2i", 0.0624, 0.0629, 0.1471], ["H", "2i", 0.1611, 0.8124, 0.5666], ["H", "2i", 0.1772, 0.8998, 0.6932], ["H", "2i", 0.1849, 0.4336, 0.5203], ["H", "2i", 0.2645, 0.1451, 0.1269], ["H", "2i", 0.2768, 0.0408, 0.3744], ["H", "2i", 0.3452, 0.3562, 0.5401], ["H", "2i", 0.4167, 0.4481, 0.332], ["H", "2i", 0.4478, 0.1068, 0.3132], ["H", "2i", 0.4237, 0.1583, 0.4461], ["H", "2i", 0.4673, 0.651, 0.6424], ["H", "2i", 0.4731, 0.3427, 0.2281], ["S", "2i", 0.0336, 0.6481, 0.9799], ["S", "2i", 0.0579, 0.8429, 0.3471], ["S", "2i", 0.2806, 0.4235, 0.8005], ["S", "2i", 0.3048, 0.6394, 0.4513], ["S", "2i", 0.344, 0.9483, 0.8864], ["S", "2i", 0.4362, 0.1329, 0.6915], ["S", "2i", 0.4663, 0.2835, 0.0151]], "relaxed_in": "r²SCAN+rVV10", "starting_structure": "a calculated one from the Materials Project"}, "values": {"mean_charges_e": {"Zn": 1.29, "Sb": 1.2, "N": -1.16, "H": 0.4, "S": -0.9}, "charges_of_unlike_sites_e": {"Sb1": 1.23, "Sb2": 1.21, "Sb3": 1.16, "Sb4": 1.19, "S1": -0.92, "S2": -0.9, "S3": -0.84, "S4": -1.0, "S5": -0.9, "S6": -0.85, "S7": -0.9}, "mean_basin_volumes_Å3": {"Zn": 9.6, "Sb": 24.8, "N": 16.0, "H": 4.0, "S": 30.9}}, "ground_state": {"method": "r²SCAN+rVV10", "program": "our DFT code", "energy_above_hull_meV_per_atom": 0, "magnetic_order": "none"}, "run_times": {"this_property": ["Our DFT code, r²SCAN+rVV10 single point with Bader charges (72 atoms, 48 k-points): 64 s on 16 vCPUs (AMD EPYC)."]}}